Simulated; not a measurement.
{"formula": "NbS4", "space_group": "C2/c", "property": "point defect", "of": {"defect": "P on S's site", "site": ["S", "8f", 0.2474, 0.4407, 0.5558]}, "method": {"name": "DD-RSH-CAM supercell at one k-point, with the atoms held where r²SCAN+rVV10 left them after a search in PBEsol, and corrected for its size", "program": "VASP 6.6.1, with our DFT code for the band gap and the permittivities, and pydefect 0.10.1 for the correction", "known_error": "Four deep acceptors' levels were 0.4 to 1.2 eV deeper than measured."}, "notes": ["VASP then ran DD-RSH-CAM on three of the defect's structures and on the perfect cell, with the atoms held. Those are the states that were stable in r²SCAN or might become so, and the hybrid hasn't tested any other charge. The valence-band top is the perfect cell's highest level, moved by r²SCAN's step from its k-point to the true top, and the gap of 1.9 eV is DD-RSH-CAM's by our DFT code. DD-RSH-CAM's share of exact exchange falls from 100% at short range to 14% at long range, which is the inverse of the crystal's electronic permittivity, and is half way between at 0.4 Å. Where a band edge is made of d levels whose shell isn't full, DD-RSH-CAM's gap can be far too wide: by 1 to 3 eV in the monoxides from MnO to NiO (Liu et al., 2020, J. Phys.: Condens. Matter 32, 015502). In our tests it is 0.7 eV too wide in TiO₂, whose shell is empty, and in LiCoO₂, whose cobalt has no moment, it is 6.5 eV where HSE06 gives 4.2.", "Only the nearest neighbours are listed, so longer bonds may be left out."], "caution": "Some of these results are doubtful; see the notes after them.", "structure": {"cell": {"a": 13.261, "b": 10.491, "c": 7.012, "beta": 112.78}, "sites": [["Nb", "8f", 0.133, 0.2516, 0.3828], ["S", "8f", 0.0114, 0.1539, 0.019], ["S", "8f", 0.03, 0.3488, 0.0361], ["S", "8f", 0.2265, 0.3099, 0.7564], ["S", "8f", 0.2474, 0.4407, 0.5558]], "relaxed_in": "r²SCAN+rVV10", "starting_structure": "a guess, made by putting other elements into another crystal's structure, and relaxing or resizing it with learned potentials"}, "values": {"host_band_gap_eV": 1.86, "stable_charges": [0, -1], "transition_levels": [{"charges": "0/-1", "above_valence_band_eV": 0.88, "below_conduction_band_eV": 0.98}]}, "ground_state": {"method": "r²SCAN+rVV10", "program": "our DFT code", "energy_above_hull_meV_per_atom": 16, "magnetic_order": "none"}, "notes_on_the_results": {"notes": ["Charges from +1 to −1 were calculated, in a supercell of 60 atoms whose images lie 10.5 Å apart. There, at one mean-value k-point, away from Γ, VASP relaxed eleven defect structures with PBEsol, and then, with r²SCAN+rVV10, the best at each charge that the defect held. A relaxation stops, often at its first step in the second functional, once it is predicted to gain under 4 meV more in the first or 8 meV in the second, and that gain is counted. One that runs out of steps may have up to 50 meV left. The size correction (after Kumagai and Oba) uses a static permittivity of 5.1 to 11.8 by axis. Of three sites it is on the one that is lowest at a charge of −1, by 0.08 and 0.09 eV in PBEsol. Its other charges were started only there, and on another site its levels may differ. Of the four sites that S has, only three were calculated.", "As the Fermi level rises through the gap, the defect's charge goes from 0 to −1. (0/−1) lies 0.88 eV above the valence-band top and 0.98 eV below the conduction-band bottom. No positive state was found to be stable in the gap (though the crossing (+1/0) lies only 0.07 eV inside the valence band).", "Counting from the valence-band top, the study from r²SCAN+rVV10's energies, in HSE06's gap of 1.6 eV, has (0/−1) at 0.68 eV. That puts (0/−1) 0.93 eV below HSE06's conduction-band bottom.", "At a charge of −1, it has 1 S at 2.11 Å and 2 Nb at 2.52 Å, where S had 1 S at 2.06 Å and 2 Nb at 2.50 Å. At a charge of 0, with one unpaired electron and 73% of the atoms' spin on two Nb, it has 1 S at 2.11 Å and 2 Nb at 2.53 Å, where S had 1 S at 2.06 Å and 2 Nb at 2.50 Å.", "The remaining notes are on the crystal's structure and ground state.", "Learned potentials relaxed some other structures of this formula and put them higher, and DFT didn't calculate them, so one may still be lower.", "At its size, the gap in r²SCAN+rVV10 is typically 20 to 40% too narrow, by our tests, and can be under half the real one."]}, "run_times": {"this_property": ["Our DFT code, r²SCAN DFPT permittivity and Born charges with their ground state (20 atoms, 60 k-points, further k-points of its own for the field's response): 86 s on 16 vCPUs (AMD EPYC).", "Our DFT code, RPA@r²SCAN dielectric matrix at one q-point with its ground state (20 atoms, 2 k-points, 1,876 empty bands, 150 eV screening cutoff): 57 s on 16 vCPUs (AMD EPYC).", "Our DFT code, DD-RSH-CAM single point (20 atoms, 36 k-points): 2.2 min on 32 vCPUs (AMD EPYC).", "Our DFT code, DD-RSH-CAM's screened stand-in single point with band energies (20 atoms, 36 k-points, bands at 5 k-points): 3.0 min on 32 vCPUs (AMD EPYC).", "Our DFT code, r²SCAN single point (20 atoms, 24 k-points): 9 s on 4 vCPUs (AMD EPYC).", "Our DFT code, r²SCAN single point (20 atoms, 96 k-points): 10 s on 16 vCPUs (AMD EPYC).", "Our DFT code, r²SCAN single point with band energies, 2 runs (20 atoms, 24 k-points): 12 s (bands at 68 k-points) and 13 s (bands at 54 k-points) on 16 vCPUs (AMD EPYC).", "Our DFT code, r²SCAN single point with band energies, 2 runs (20 atoms): 16 s (24 k-points, bands at 15 k-points) and 16 s (45 k-points, bands at 4 k-points) on 4 vCPUs (AMD EPYC).", "Our DFT code, HSE06 single point with band energies (20 atoms, 36 k-points, bands at 5 k-points): 2.7 min on 32 vCPUs (AMD EPYC).", "Our DFT code, r²SCAN DFPT Γ-point phonons, permittivity and Born charges with their ground state (20 atoms, 60 k-points, further k-points of its own for the field's response): 2.2 min on 16 vCPUs (AMD EPYC).", "pydefect, finite-size charge corrections, 12 runs: 2 to 3 s each on 4 vCPUs, summing to 29 s.", "Its runs, timed or not, include those on the perfect crystal, and the semilocal search for the defect's structures."]}}